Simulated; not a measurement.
{"material": "amorphous Fe₆₀P₂₅Ni₁₅", "nominal_atomic_percent": {"Fe": 60.0, "Ni": 15.0, "P": 25.0}, "how_its_cells_were_made": "The learned potential PET-OMat-S 1.0 cooled 4 melts of about 100 atoms (starting temperature 1400 to 1600 K) at 16 to 17 K/ps, with its pressure corrected to DFT's, to 45% of their starting temperature, and then to 300 K in a few ps. VASP, in r²SCAN at one k-point, with collinear spin from a ferromagnetic start, then relaxed each glass's atoms and volume at 0 K. So fast a quench leaves more disorder than a real glass has, and the composition may really crystallise or unmix.", "cell": "Number 3 of 4. One cell's values scatter about the glass's.", "atoms_in_the_cell": {"Fe": 59, "Ni": 15, "P": 24}, "structure": {"method": "A learned potential's quench, relaxed in r²SCAN by VASP.", "cubic_cell_side_angstrom": 10.471, "positions_angstrom": {"Fe": [[0.04, 3.51, 3.47], [5.56, 6.23, 5.51], [5.69, 1.91, 0.82], [2.82, 7.23, 0.01], [3.12, 0.18, 3.94], [8.73, 9.71, 9.7], [1.82, 0.09, 6.18], [4.54, 0.11, 6.2], [3.08, 6.57, 5.44], [0.28, 9.77, 8.01], [4.91, 10.31, 2.32], [3.37, 6.21, 2.36], [8.83, 2.79, 7.2], [6.24, 5.75, 8.32], [7.12, 1.52, 9.08], [7.62, 4.89, 6.22], [9.27, 2.35, 9.59], [9.31, 1.15, 3.29], [6.75, 7.71, 10.14], [1.06, 5.68, 6.69], [8.18, 3.51, 2.17], [8.46, 2.84, 4.76], [8.75, 8.98, 6.84], [5.96, 2.44, 5.54], [9.27, 7.23, 0.51], [8.63, 7.36, 8.6], [6.55, 9.0, 5.66], [4.03, 4.56, 4.17], [8.87, 5.29, 3.83], [4.88, 4.29, 6.69], [2.17, 8.25, 3.77], [1.29, 3.1, 10.33], [3.4, 2.34, 5.58], [5.76, 7.99, 1.87], [3.09, 1.42, 9.82], [6.62, 9.46, 8.29], [4.87, 3.76, 9.5], [2.04, 9.89, 1.47], [3.41, 3.52, 1.22], [9.42, 6.77, 5.78], [4.52, 2.34, 3.36], [7.68, 0.65, 5.44], [6.85, 1.77, 3.07], [5.0, 5.87, 0.27], [4.16, 9.27, 10.33], [7.37, 7.14, 4.24], [0.73, 8.41, 5.71], [4.75, 8.37, 4.18], [5.64, 4.11, 1.86], [0.9, 2.95, 6.21], [7.14, 3.7, 10.33], [6.6, 4.35, 4.07], [10.04, 9.64, 1.57], [9.48, 7.78, 3.12], [1.01, 6.04, 4.01], [7.44, 6.0, 1.75], [2.58, 3.54, 8.18], [0.68, 1.6, 8.19], [10.03, 0.7, 5.84]], "Ni": [[9.64, 4.57, 0.23], [0.62, 10.03, 3.76], [4.9, 2.02, 7.8], [4.76, 7.95, 6.98], [1.45, 1.79, 2.26], [0.96, 5.77, 9.19], [3.58, 5.91, 8.12], [8.24, 1.13, 1.02], [2.4, 8.24, 7.99], [6.49, 10.07, 0.43], [1.44, 5.22, 1.19], [0.49, 0.66, 10.45], [7.41, 9.67, 3.24], [0.59, 8.27, 9.88], [1.09, 7.55, 1.76]], "P": [[3.47, 1.29, 1.56], [2.87, 1.38, 7.58], [0.26, 7.46, 7.79], [7.92, 8.7, 1.39], [2.08, 9.85, 9.57], [10.0, 5.82, 2.03], [7.9, 5.75, 9.92], [5.18, 0.53, 9.36], [3.56, 8.43, 1.98], [8.77, 0.6, 7.79], [6.7, 3.46, 7.84], [4.74, 7.54, 9.07], [10.02, 2.38, 1.29], [3.12, 8.81, 5.84], [1.24, 1.59, 4.45], [5.51, 6.13, 3.15], [0.12, 3.89, 8.4], [5.67, 0.28, 4.34], [2.2, 4.11, 2.97], [7.27, 7.17, 6.78], [9.12, 9.37, 4.64], [9.88, 4.51, 5.64], [2.74, 4.44, 6.06], [2.9, 4.94, 10.02]]}}, "density": {"method": "The volume that VASP's r²SCAN gave after the learned potential's quench.", "known_error": "Against 31 measured amorphous metals it was 3% high on average, and its root-mean-square error in a change was 9%.", "g_per_cm3": 7.11}}